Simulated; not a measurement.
{"formula": "Zn4In2Ga5", "space_group": "C2/m", "property": "plasma frequency and Fermi velocity", "method": {"name": "r²SCAN", "program": "The DFT code and BoltzTraP2 26.3.1", "known_error": "In our tests on 28 metals, its plasma frequencies missed the measured ones by 13% in the median and were mostly too high, most of all in the magnets Fe and FeSn, at 1.7 and 2.6 times the measured."}, "notes": ["BoltzTraP2 interpolated the bands from 5866 irreducible k-points. The sums over the Fermi surface are at 300 K, without spin–orbit coupling. The plasma frequency is Drude's, unscreened. All electrons are taken to have one mean free path λ, which isn't calculated. Correlations that make electrons heavier are left out."], "caution": "The crystal's structure or ground state is in some doubt; see the notes after the results.", "structure": {"cell": {"a": 8.956, "b": 10.105, "c": 6.23, "beta": 132.27}, "sites": [["Zn", "8j", 0.1894, 0.2217, 0.1314], ["In", "4i", 0.2012, 0, 0.7912], ["Ga", "2a", 0, 0, 0], ["Ga", "8j", 0.0644, 0.369, 0.3495]], "relaxed_in": "r²SCAN", "starting_structure": "a calculated one from the Alexandria database"}, "values": {"plasma_frequency_eV": 5.92, "rms_fermi_velocity_1e5_m_per_s": 8.58, "resistivity_times_mean_free_path_1e-16_ohm_m2": 13.1, "lowest_plasma_frequency_eV": 5.54, "highest_plasma_frequency_eV": 6.46, "resistivity_times_mean_free_path_along_best_axis_1e-16_ohm_m2": 11.8, "resistivity_times_mean_free_path_along_worst_axis_1e-16_ohm_m2": 14.0}, "ground_state": {"method": "r²SCAN", "program": "dft", "energy_above_hull_meV_per_atom": 62, "magnetic_order": "none"}, "notes_on_the_results": {"notes": ["The plasma frequency is 6.46 eV at 3° from c, 5.73 at 3° from the normal to the bc plane and 5.54 along b, with a root mean square of 5.92. On their own k-mesh, these sums have 0.35 states per eV and atom at the Fermi level.", "The resistivity times λ is 11.8 × 10⁻¹⁶ Ω m² at 6° from c, 13.8 at 6° from the normal to the bc plane and 14.0 along b, with a harmonic mean of 13.1.", "The remaining notes are on the crystal's structure and ground state.", "The crystal's relaxation moved far from the starting structure."]}, "run_times": {"this_property": ["r²SCAN single point with band energies, 11 runs (11 atoms, 224 k-points): from 14 s (bands at 320 k-points) to 92 s (bands at 2,049 k-points) on 16 vCPUs, summing to 8.5 min.", "BoltzTraP2, band interpolation and Boltzmann transport, 4 runs (11 atoms, 7 bands): from 16 s (109 irreducible k-points) to 27 s (2,049 irreducible k-points) on 4 vCPUs (Intel Xeon), summing to 85 s.", "BoltzTraP2, band interpolation and Boltzmann transport (11 atoms, 7 bands, 5,866 irreducible k-points): 78 s on 32 vCPUs (AMD EPYC).", "Together these used 3.0 vCPU-hours."]}}